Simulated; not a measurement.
{"formula": "Cu4Zn2Ga3", "space_group": "C2/m", "property": "electric field gradients and quadrupole couplings", "method": {"name": "r²SCAN", "program": "dft", "known_error": "In our tests on 74 crystals, 83 quadrupole couplings of various elements lay typically 10% from the measured ones, and within 25% four times in five, though small ones can be far off."}, "notes": ["The gradients are for atoms at rest. Vzz is the tensor's principal value of largest size. A coupling is the size of eQVzz/h, for the isotope's tabulated quadrupole moment Q (Stone, IAEA, INDC(NDS)-0833, 2021). A site's number counts its element's sites in the structure's order."], "caution": "Some of these results are doubtful; see the notes after them.", "values": {"sites": {"Cu1": {"Vzz_1e21_V_per_m2": -3.78, "asymmetry": 0.53, "Vzz_axis": "towards a neighbouring Cu", "isotope": "63Cu", "quadrupole_coupling_size_MHz": 20.1, "highest_NQR_line_MHz": 10.5}, "Cu2": {"Vzz_1e21_V_per_m2": -2.0, "asymmetry": 0.82, "Vzz_axis": "towards a neighbouring Zn", "isotope": "63Cu", "quadrupole_coupling_size_MHz": 10.7, "highest_NQR_line_MHz": 5.89}, "Zn": {"Vzz_1e21_V_per_m2": 5.08, "asymmetry": 0.22, "isotope": "67Zn", "quadrupole_coupling_size_MHz": 15.0, "highest_NQR_line_MHz": 4.46}, "Ga1": {"Vzz_1e21_V_per_m2": 6.37, "asymmetry": 0.58, "isotope": "69Ga", "quadrupole_coupling_size_MHz": 26.3, "highest_NQR_line_MHz": 13.9}, "Ga2": {"Vzz_1e21_V_per_m2": -4.32, "asymmetry": 0.28, "isotope": "69Ga", "quadrupole_coupling_size_MHz": 17.9, "highest_NQR_line_MHz": 9.05}}}, "structure": {"cell": {"a": 8.337, "b": 3.979, "c": 7.748, "beta": 90.45}, "sites": [["Cu", "4i", 0.0807, 0, 0.6295], ["Cu", "4i", 0.2786, 0, 0.8894], ["Zn", "4i", 0.4014, 0, 0.1837], ["Ga", "2a", 0, 0, 0], ["Ga", "4i", 0.3658, 0, 0.582]], "relaxed_in": "r²SCAN", "starting_structure": "a calculated one from the Alexandria database"}, "ground_state": {"method": "r²SCAN", "program": "dft", "energy_above_hull_meV_per_atom": 120, "magnetic_order": "none"}, "notes_on_the_results": {"notes": ["By Löwdin's projections, Cu1's d orbitals hold 9.74 electrons, and dxy + dx²−y² − (dxz + dyz)/2 − dz² is −0.01, with z along the axis of Vzz; Cu2's d orbitals hold 9.76 electrons, and dxy + dx²−y² − (dxz + dyz)/2 − dz² is 0.00, with z along the axis of Vzz. These counts move charge from anions to cations, so they compare only between sites with like neighbours, and to about 0.03 electron. A positive imbalance makes Vzz more positive, but uneven p orbitals, which aren't counted, often outweigh it.", "At Zn, Ga1 and Ga2, a coarser mesh of k-points may change the gradient by up to a quarter, or by 0.04 × 10²¹ V/m² where it is small.", "Where the asymmetry is near 1, Vzz's sign and axis say little."]}, "run_times": {"this_property": ["r²SCAN single point with electric field gradients, 2 runs (9 atoms): 19 s (1,536 k-points) and 34 s (3,456 k-points) on 16 vCPUs (AMD EPYC).", "r²SCAN single point (9 atoms, 800 k-points): 13 s on 16 vCPUs (AMD EPYC).", "Together these used 18 vCPU-minutes."]}}